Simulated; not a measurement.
{"formula": "TbAsO4", "space_group": "I4_1/amd", "property": "band gap", "method": {"name": "HSE06, without phonons or spin–orbit coupling", "program": "our DFT code"}, "notes": ["Real 4f levels can lie within the gap, and absorb light below it.", "The remaining notes are on the crystal's structure and ground state.", "Tb is calculated as trivalent, with its 4f electrons held in the core, so their moment and levels are left out. Its PAW file is pslibrary's, regenerated with an added f projector that was set by agreement with VASP."], "caution": "The crystal's structure or ground state is in some doubt; see the notes after the results.", "values": {"band_gap_eV": 6.08, "gap_type": "direct", "valence_top_at": "Γ", "conduction_bottom_at": "Γ", "least_direct_gap_eV": 6.08}, "structure": {"origin_choice": 2, "cell": {"a": 7.093, "c": 6.308}, "sites": [["Tb", "4a", 0, 0.75, 0.125], ["As", "4b", 0, 0.25, 0.375], ["O", "16h", 0, 0.069, 0.2015]], "relaxed_in": "r²SCAN", "starting_structure": "a measured one from the Crystallography Open Database"}, "ground_state": {"method": "r²SCAN", "program": "our DFT code", "energy_above_hull_meV_per_atom": 0, "band_gap_eV": 4.84, "magnetic_order_without_4f_moments": "none"}, "notes_on_the_results": {"notes": ["The remaining notes are on the crystal's structure and ground state.", "Learned potentials relaxed some other structures of this formula and put them higher, and DFT didn't calculate them, so one may still be lower.", "Tb's filled 4f level can really lie above the anions' bands, and narrow the gap greatly. Tb₂O₃'s measured optical gap is 3.8 eV (quoted by Gillen et al., arXiv:1208.0503), while in our test HSE06 gave 5.1 with Tb's 4f shell frozen."], "on_the_method": {"known_error": "In our tests on 19 crystals other than halides to which it gave over 6 eV, HSE06 missed the measured gap, mostly an edge of absorption, by 0.65 eV on average, and was usually too narrow."}}, "run_times": {"this_property": ["Our DFT code, HSE06 single point with band energies (12 atoms, 32 k-points, bands at 2 k-points): 25 s on 16 vCPUs (AMD EPYC)."]}}